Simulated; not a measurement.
{"formula": "Ac2N2Se", "space_group": "C2/c", "property": "band gap", "method": {"name": "HSE06, without phonons or spin–orbit coupling, but for the values that name the coupling", "program": "dft", "known_error": "In our tests on 150 semiconductors to which it gave 1 to 4 eV, HSE06 missed the measured gap by 0.3 eV on average, and was up to about 1 eV too narrow in ionic ones."}, "notes": ["HSE06's band edges were sought on its k-mesh, at points where the ground state's bands lie at or near their edges, and where its own levels pointed to a narrower gap. So a place that symmetry doesn't fix is usually taken from those bands, and is only rough.", "The change that spin–orbit coupling makes to the gap is from HSE06 made self-consistent with it.", "Coordinates of k are in the reciprocal axes of the conventional cell."], "values": {"band_gap_eV": 1.39, "gap_type": "indirect", "valence_top_at": "near k = (0.92, 0.43, −0.03)", "conduction_bottom_at": "zone-boundary point k = (1, 0, 0)", "least_direct_gap_eV": 1.7, "least_direct_gap_at": "zone-boundary point k = (0.5, 0.5, −0.5)", "band_gap_with_spin_orbit_eV": 1.4, "least_direct_gap_with_spin_orbit_eV": 1.71}, "structure": {"cell": {"a": 14.716, "b": 4.397, "c": 6.964, "beta": 100.77}, "sites": [["Ac", "8f", 0.1469, 0.2141, 0.1486], ["N", "8f", 0.2228, 0.3665, 0.5293], ["Se", "4e", 0, 0.7193, 0.25]], "relaxed_in": "r²SCAN", "starting_structure": "a calculated one from the Open Quantum Materials Database"}, "ground_state": {"method": "r²SCAN", "program": "dft", "energy_above_hull_meV_per_atom": 0, "band_gap_eV": 0.97, "band_gap_with_spin_orbit_eV": 0.98, "magnetic_order": "none"}, "run_times": {"this_property": ["HSE06 single point with band energies (10 atoms, 72 k-points, bands at 4 k-points): 45 s on 32 vCPUs (Intel Xeon).", "HSE06 single point with band energies (10 atoms, 16 k-points, bands at 1 k-point): 14 s on 16 vCPUs (Intel Xeon).", "HSE06+SOC single point with band energies (10 atoms, 16 k-points, bands at 1 k-point): 5.9 min on 32 vCPUs (Intel Xeon).", "Together these used 3.6 vCPU-hours."]}}